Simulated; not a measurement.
{"formula": "RbHoS2", "space_group": "R-3m", "property": "Seebeck coefficient against doping and temperature", "of": {"carriers": "electrons"}, "method": {"name": "Boltzmann equation at a constant relaxation time, on HSE06's bands without spin–orbit coupling, as our own script fitted them to its levels and r²SCAN's", "program": "Our DFT code and BoltzTraP2 26.3.1", "known_error": "In our only tests with gaps over 1 eV in r²SCAN, on three oxides and TiCoSb, whose gaps reach 2.2 eV, it fell short of all 14 measured coefficients, typically by a third. Those tests were with spin–orbit coupling."}, "notes": ["BoltzTraP2 interpolated the bands from 279 k-points that symmetry leaves distinct, and misses further points near the edges by about 1 meV.", "Each mass is that of one parabolic band with as many electrons and the same conductivity or Seebeck coefficient.", "The values without an axis are for grains of all orientations side by side.", "While one sign of carrier conducts, the coefficient depends on how the relaxation time changes with energy, and not on its length. The second set of values has scattering in proportion to the density of states, which in doped crystals missed measurements by more, nearly always falling short, and sometimes had the wrong sign.", "The highest power factor is sought among the dopings of 10¹⁷ to 10²¹ per cm³ that give the coefficient the carriers' own sign, and leave the Fermi level within 0.5 eV of the gap.", "Doping only moves the Fermi level in the static crystal's bands, which is crude at 10²¹ per cm³. Phonon drag and polarons are left out, and whether the crystal can be so doped or so heated isn't calculated.", "The remaining notes are on the crystal's structure and ground state.", "Ho is calculated as trivalent, with its 4f electrons held in the core, so their moment and levels are left out. Its PAW file is pslibrary's, regenerated with an added f projector that was set by agreement with VASP.", "The gap in r²SCAN+rVV10 is usually too narrow, but the 4f levels that are left out, above all Pr's and Tb's, can really lie inside a wide gap, and make the real one narrower still."], "caution": "Some of these results are doubtful; see the notes after them.", "values": {"net_doping_per_cm3": [1e+18, 1e+19, 1e+20, 1e+21], "seebeck_coefficient_microvolt_per_K": {"300 K": [-526, -329, -148, -40], "600 K": [-616, -419, -227, -78], "900 K": [-671, -473, -278, -112]}, "seebeck_coefficient_with_scattering_by_density_of_states_microvolt_per_K": {"300 K": [-475, -281, -110, -21], "600 K": [-566, -369, -181, -45], "900 K": [-618, -420, -228, -69]}, "seebeck_coefficient_by_axis_microvolt_per_K": {"a": {"300 K": [-526, -330, -149, -41], "600 K": [-618, -420, -229, -81], "900 K": [-674, -476, -282, -117]}, "c": {"300 K": [-524, -327, -146, -37], "600 K": [-612, -414, -222, -68], "900 K": [-661, -463, -268, -93]}}, "conductivity_over_relaxation_time_1e18_per_ohm_m_s": {"300 K": [0.055, 0.55, 5.4, 49], "600 K": [0.053, 0.53, 5.2, 48], "900 K": [0.051, 0.51, 5.1, 47]}, "conductivity_over_relaxation_time_by_axis_1e18_per_ohm_m_s": {"a": {"300 K": [0.061, 0.61, 6.0, 56], "600 K": [0.059, 0.59, 5.9, 55], "900 K": [0.058, 0.58, 5.7, 55]}, "c": {"300 K": [0.043, 0.43, 4.2, 35], "600 K": [0.04, 0.4, 4.0, 34], "900 K": [0.038, 0.38, 3.7, 32]}}, "fermi_level_above_the_conduction_band_bottom_eV": {"300 K": [-0.09, -0.03, 0.05, 0.27], "600 K": [-0.24, -0.12, 0.01, 0.25], "900 K": [-0.41, -0.23, -0.04, 0.24]}, "conductivity_mass_in_electron_masses": {"300 K": [0.51, 0.52, 0.52, 0.58], "600 K": [0.53, 0.53, 0.54, 0.59], "900 K": [0.55, 0.55, 0.56, 0.6]}, "seebeck_mass_in_electron_masses": {"300 K": [1.3, 1.3, 1.3, 1.3], "600 K": [1.3, 1.3, 1.3, 1.4], "900 K": [1.3, 1.3, 1.3, 1.4]}, "highest_power_factor_over_relaxation_time_1e10_W_per_m_K2_s": {"300 K": 12, "600 K": 33, "900 K": 60}, "doping_at_that_power_factor_per_cm3": {"300 K": 1e+20, "600 K": 4e+20, "900 K": 7e+20}, "seebeck_coefficient_at_that_power_factor_microvolt_per_K": {"300 K": -130, "600 K": -135, "900 K": -135}, "gap_of_these_bands_eV": 3.21}, "structure": {"cell": {"a": 4.016, "c": 22.819}, "sites": [["Rb", "3a", 0, 0, 0], ["Ho", "3b", 0, 0, 0.5], ["S", "6c", 0, 0, 0.231]], "relaxed_in": "r²SCAN+rVV10", "starting_structure": "a measured one from the Crystallography Open Database"}, "ground_state": {"method": "r²SCAN+rVV10", "program": "our DFT code", "energy_above_hull_meV_per_atom": 0, "magnetic_order_without_4f_moments": "none"}, "notes_on_the_results": {"notes": ["The bands are r²SCAN's, corrected by a fit to HSE06's own levels at 58 k-points. Near the edges the fit misses a point that is left out of it by about 1 meV, on average.", "The bands have a gap of 3.21 eV, against a gap of 2.65 eV in r²SCAN. The 4f electrons of Ho are held in the core. That leaves out their moments, which would scatter the carriers, and their levels, which may lie in the gap and trap them.", "Within 0.3 eV of their bottom, the conduction bands have minima at the zone-boundary point k = (0, 0.5, 1) (3 valleys). Here k is in the reciprocal axes of the conventional cell. Valleys with a barrier of under 15 meV between them count as one.", "These bands leave out spin–orbit coupling, which our DFT code can't give with the PAW files that we made to hold 4f in the core. It would change the coefficient wherever it splits or moves a band's edge. In VASP's r²SCAN, the bands have a gap of 2.61 eV with it, and a gap of 2.68 eV without."]}, "run_times": {"this_property": ["Our DFT code, r²SCAN single point, 2 runs (4 atoms): 6 s (100 k-points) and 9 s (400 k-points) on 4 vCPUs (Intel Xeon).", "Our DFT code, r²SCAN single point with band energies, 7 runs (4 atoms, 100 k-points): from 6 s (bands at 8 k-points) to 15 s (bands at 141 k-points) on 4 vCPUs (Intel Xeon), summing to 63 s.", "Gaussian-process model of a hybrid's correction to the bands, 3 runs: 1 to 2 s each on 4 vCPUs (AMD EPYC), summing to 4 s.", "Our DFT code, HSE06 single point with band energies, 2 runs (4 atoms, 50 k-points, light settings): 45 s (bands at 20 k-points) and 67 s (bands at 28 k-points) on 16 vCPUs (Intel Xeon).", "BoltzTraP2, band interpolation and Boltzmann transport (4 atoms, 4 bands, 279 irreducible k-points): 6 s on 4 vCPUs (AMD EPYC).", "BoltzTraP2, band interpolation and search for valleys (4 atoms, 4 bands, 279 irreducible k-points): 4 s on 4 vCPUs (AMD EPYC).", "Together these used 36 vCPU-minutes."]}}